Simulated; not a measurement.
{"series": "direct exchange between the top two layers, as the top layers change (dopant: P; crystal: Si; face: (001)-2×1; cover: none)", "what_changes": "the top layers", "about": "These values are gathered from the members' own records, and the series may have further members that aren't given here. A pair of members is compared in the methods that have both. The methods disagree on it if two put it in opposite orders, each by more than any stated margin, and it's otherwise too close to tell if one is within that margin. Signs are counted likewise. A percentage is null where the mean size is within the margin. Agreement between methods doesn't show that they're right.", "quantities": [{"quantity": "the barrier from the lowest earlier minimum on the surface to the saddle, in eV", "methods_and_checks": ["Plane-wave PAW DFT on slabs in the DFT code, with no zero-point terms. A learned potential proposed the structures, r²SCAN+rVV10 converged them, and any other method is a single point on those. This sort of step hasn't been checked against measurements. Where 17 of our saddles' energies from the gas were set against experiments, mostly for small molecules on silicon and metals, r²SCAN+rVV10 was off by 0.38 eV on average (70% of their mean size), and too low in 16. On the same structures the error was 0.30 eV (55%) in rev-vdW-DF2, 0.28 eV (51%) in RPBE. RPBE has no dispersion term, so can put a state that dispersion binds, as it does a large adsorbed molecule, far too high. The methods' agreement is therefore also counted without it."], "members": [{"member": "the crystal's own", "note": "Its own record lists a doubt. In one of its states a bare dimer is flat, and the methods disagree on what that costs. The program warned of one of its states in HSE06-D3(BJ).", "r²SCAN+rVV10": 1.43, "HSE06-D3(BJ)": 1.57, "rev-vdW-DF2": 1.32, "RPBE": 1.29}, {"member": "with its top layer of Ge", "note": "The program warned of one of its states in HSE06-D3(BJ).", "r²SCAN+rVV10": 1.93, "HSE06-D3(BJ)": 2.11, "rev-vdW-DF2": 1.67, "RPBE": 1.65}], "agreement": {"margin": 0.03, "all methods but RPBE": {"on_each_member's_sign": {"agree": 2, "disagree": 0}, "on_each_pair's_order": {"agree": 1, "disagree": 0}}, "all methods": {"on_each_member's_sign": {"agree": 2, "disagree": 0}, "on_each_pair's_order": {"agree": 1, "disagree": 0}}, "HSE06-D3(BJ) against r²SCAN+rVV10": {"on_each_member's_sign": {"agree": 2, "disagree": 0}, "on_each_pair's_order": {"agree": 1, "disagree": 0}, "mean_difference": 0.16, "mean_absolute_difference_as_percent_of_the_mean_size": 9.5, "mean_absolute_difference_in_changes_between_members_as_percent_of_their_mean_size": 8.0}, "rev-vdW-DF2 against r²SCAN+rVV10": {"on_each_member's_sign": {"agree": 2, "disagree": 0}, "on_each_pair's_order": {"agree": 1, "disagree": 0}, "mean_difference": -0.185, "mean_absolute_difference_as_percent_of_the_mean_size": 11.0, "mean_absolute_difference_in_changes_between_members_as_percent_of_their_mean_size": 30.0}, "RPBE against r²SCAN+rVV10": {"on_each_member's_sign": {"agree": 2, "disagree": 0}, "on_each_pair's_order": {"agree": 1, "disagree": 0}, "mean_difference": -0.21, "mean_absolute_difference_as_percent_of_the_mean_size": 12.5, "mean_absolute_difference_in_changes_between_members_as_percent_of_their_mean_size": 28.0}}}, {"quantity": "the largest rise on the whole way from the reactants to the products, any desorption included, in eV", "methods_and_checks": ["Plane-wave PAW DFT on slabs in the DFT code, with no zero-point terms. A learned potential proposed the structures, r²SCAN+rVV10 converged them, and any other method is a single point on those. This sort of step hasn't been checked against measurements. Where 17 of our saddles' energies from the gas were set against experiments, mostly for small molecules on silicon and metals, r²SCAN+rVV10 was off by 0.38 eV on average (70% of their mean size), and too low in 16. On the same structures the error was 0.30 eV (55%) in rev-vdW-DF2, 0.28 eV (51%) in RPBE. RPBE has no dispersion term, so can put a state that dispersion binds, as it does a large adsorbed molecule, far too high. The methods' agreement is therefore also counted without it."], "members": [{"member": "the crystal's own", "note": "Its own record lists a doubt. In one of its states a bare dimer is flat, and the methods disagree on what that costs. The program warned of one of its states in HSE06-D3(BJ).", "r²SCAN+rVV10": 1.43, "HSE06-D3(BJ)": 1.57, "rev-vdW-DF2": 1.32, "RPBE": 1.29}, {"member": "with its top layer of Ge", "note": "The program warned of one of its states in HSE06-D3(BJ).", "r²SCAN+rVV10": 1.93, "HSE06-D3(BJ)": 2.11, "rev-vdW-DF2": 1.67, "RPBE": 1.65}], "agreement": {"margin": 0.03, "all methods but RPBE": {"on_each_member's_sign": {"agree": 2, "disagree": 0}, "on_each_pair's_order": {"agree": 1, "disagree": 0}}, "all methods": {"on_each_member's_sign": {"agree": 2, "disagree": 0}, "on_each_pair's_order": {"agree": 1, "disagree": 0}}, "HSE06-D3(BJ) against r²SCAN+rVV10": {"on_each_member's_sign": {"agree": 2, "disagree": 0}, "on_each_pair's_order": {"agree": 1, "disagree": 0}, "mean_difference": 0.16, "mean_absolute_difference_as_percent_of_the_mean_size": 9.5, "mean_absolute_difference_in_changes_between_members_as_percent_of_their_mean_size": 8.0}, "rev-vdW-DF2 against r²SCAN+rVV10": {"on_each_member's_sign": {"agree": 2, "disagree": 0}, "on_each_pair's_order": {"agree": 1, "disagree": 0}, "mean_difference": -0.185, "mean_absolute_difference_as_percent_of_the_mean_size": 11.0, "mean_absolute_difference_in_changes_between_members_as_percent_of_their_mean_size": 30.0}, "RPBE against r²SCAN+rVV10": {"on_each_member's_sign": {"agree": 2, "disagree": 0}, "on_each_pair's_order": {"agree": 1, "disagree": 0}, "mean_difference": -0.21, "mean_absolute_difference_as_percent_of_the_mean_size": 12.5, "mean_absolute_difference_in_changes_between_members_as_percent_of_their_mean_size": 28.0}}}, {"quantity": "the reaction energy, in eV", "methods_and_checks": ["Plane-wave PAW DFT on slabs in the DFT code, with no zero-point terms. A learned potential proposed the structures, r²SCAN+rVV10 converged them, and any other method is a single point on those. This sort of step hasn't been checked against measurements. Where 17 of our saddles' energies from the gas were set against experiments, mostly for small molecules on silicon and metals, r²SCAN+rVV10 was off by 0.38 eV on average (70% of their mean size), and too low in 16. On the same structures the error was 0.30 eV (55%) in rev-vdW-DF2, 0.28 eV (51%) in RPBE. RPBE has no dispersion term, so can put a state that dispersion binds, as it does a large adsorbed molecule, far too high. The methods' agreement is therefore also counted without it."], "members": [{"member": "the crystal's own", "note": "Its own record lists a doubt. In one of its states a bare dimer is flat, and the methods disagree on what that costs. The program warned of one of its states in HSE06-D3(BJ).", "r²SCAN+rVV10": -0.77, "HSE06-D3(BJ)": -0.73, "rev-vdW-DF2": -0.59, "RPBE": -0.64}, {"member": "with its top layer of Ge", "r²SCAN+rVV10": -0.17, "HSE06-D3(BJ)": -0.12, "rev-vdW-DF2": -0.01, "RPBE": -0.02}], "agreement": {"margin": 0.03, "all methods but RPBE": {"on_each_member's_sign": {"agree": 1, "disagree": 0, "too_close_to_tell": 1}, "on_each_pair's_order": {"agree": 1, "disagree": 0}}, "all methods": {"on_each_member's_sign": {"agree": 1, "disagree": 0, "too_close_to_tell": 1}, "on_each_pair's_order": {"agree": 1, "disagree": 0}}, "HSE06-D3(BJ) against r²SCAN+rVV10": {"on_each_member's_sign": {"agree": 2, "disagree": 0}, "on_each_pair's_order": {"agree": 1, "disagree": 0}, "mean_difference": 0.045, "mean_absolute_difference_as_percent_of_the_mean_size": 9.6, "mean_absolute_difference_in_changes_between_members_as_percent_of_their_mean_size": 1.7}, "rev-vdW-DF2 against r²SCAN+rVV10": {"on_each_member's_sign": {"agree": 1, "disagree": 0, "too_close_to_tell": 1}, "on_each_pair's_order": {"agree": 1, "disagree": 0}, "mean_difference": 0.17, "mean_absolute_difference_as_percent_of_the_mean_size": 36.2, "mean_absolute_difference_in_changes_between_members_as_percent_of_their_mean_size": 3.3}, "RPBE against r²SCAN+rVV10": {"on_each_member's_sign": {"agree": 1, "disagree": 0, "too_close_to_tell": 1}, "on_each_pair's_order": {"agree": 1, "disagree": 0}, "mean_difference": 0.14, "mean_absolute_difference_as_percent_of_the_mean_size": 29.8, "mean_absolute_difference_in_changes_between_members_as_percent_of_their_mean_size": 3.3}}}]}